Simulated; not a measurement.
{"formula": "Ni2(SO4)3", "space_group": "R-3", "property": "relaxed structure and formation energy", "method": {"name": "r²SCAN+U (U = 2.4 eV on Ni)", "program": "dft", "known_error": "On oxides and halides with a U in our tests, it missed measured formation enthalpies by 0.03 eV per atom and volumes by 1% on average. Its competing phases and elements may have used one too. Put on one zero, their energies agreed within 0.13 meV per atom in nine of ten, but about one magnetic run in fifty ended in another state."}, "notes": ["A learned potential took the relaxation's first steps, and DFT finished it. No distortion of lower symmetry was looked for, except any that an order of spins or orbitals brings, so the crystal may be unstable against one.", "The hull is built from a list of measured and predicted phases of these elements, in the same method. Most of those were relaxed by a learned potential and then loosely by DFT, which in a few left the potential's cell as it was.", "The energies of the metals with a U, and of O₂, F₂ and Cl₂, each have a shift that is fitted to measured formation enthalpies.", "A label such as Ni1 counts that element's sites, in the structure's order.", "The formation energy is relative to Ni's fitted energy, orthorhombic S₈ and O₂'s fitted energy.", "The relaxed crystal is itself among the listed phases, one from the Materials Project.", "In our tests on oxides of divalent Mn or Ni, the gap in r²SCAN with a U was mostly too narrow, by up to 1.8 eV.", "r²SCAN+U can choose the wrong magnetic order, or give one to a crystal that really has none."], "caution": "Some of these results are doubtful; see the notes after them.", "values": {"formation_energy_eV_per_atom": -1.31, "energy_above_hull_meV_per_atom": 79, "band_gap_eV": 0.45, "gap_is_direct": true, "least_direct_gap_eV": 0.45, "density_g_per_cm3": 3.23, "volume_Å3_per_atom": 12.27, "magnetic_order": "antiferromagnetic", "kind_of_order_is_decided_in_this_method": true, "net_moment_μB_per_formula_unit": 0.0, "dimensions_of_bonding": 3, "is_polar": false, "nearest_neighbours_Å": {"S–O": 1.45, "Ni–O": 1.93}, "neighbours": {"Ni1": "6 O at 2.03 Å [NiO₆ octahedron, angles 83 to 101°]", "Ni2": "6 O (3 at 1.93 and 3 at 1.98 Å) [NiO₆ octahedron]", "S": "4 O (1 at 1.45, 2 at 1.47 and 1 at 1.51 Å)", "O1, O2, O3 and O4": "1 S at 1.45 to 1.51 Å and 1 Ni at 1.93 to 2.03 Å (S–O–Ni 132 to 151°)"}, "lowest_mixture_of_other_formulas": [{"formula": "NiS2O7", "space_group": "P2_1", "share_of_atoms": 0.588, "formation_energy_eV_per_atom": -1.45, "structure_is_from": "our own calculations"}, {"formula": "NiSO4", "space_group": "Cmcm", "share_of_atoms": 0.353, "formation_energy_eV_per_atom": -1.521, "structure_is_from": "the Materials Project"}, {"formula": "O2", "share_of_atoms": 0.059}], "energy_above_that_mixture_meV_per_atom": 79}, "structure": {"cell": {"a": 8.071, "c": 22.181}, "sites": [["Ni", "6c", 0, 0, 0.1417], ["Ni", "6c", 0, 0, 0.3451], ["S", "18f", 0.0079, 0.2955, 0.2509], ["O", "18f", 0.0178, 0.2166, 0.193], ["O", "18f", 0.0457, 0.8293, 0.0849], ["O", "18f", 0.0884, 0.8588, 0.7022], ["O", "18f", 0.0987, 0.8708, 0.3981]], "relaxed_in": "r²SCAN+U (U = 2.4 eV on Ni)", "before_relaxation": {"source": "a calculated one from the Materials Project", "space_group": "R-3", "cell": {"a": 8.308, "c": 22.62}, "sites": [["Ni", "6c", 0, 0, 0.1431], ["Ni", "6c", 0, 0, 0.3476], ["S", "18f", 0.0033, 0.2937, 0.2507], ["O", "18f", 0.0105, 0.2116, 0.194], ["O", "18f", 0.044, 0.8278, 0.0872], ["O", "18f", 0.082, 0.8521, 0.7023], ["O", "18f", 0.0924, 0.862, 0.3999]]}}, "notes_on_the_results": {"notes": ["Through its 6 O, each Ni shares corners with 6 S. Through its 4 O, S shares corners with 4 Ni.", "Learned potentials relaxed some other structures of this formula and put them higher, and DFT didn't calculate them, so one may still be lower. The nearest are in space groups P2_1/c and C2/c, and are estimated to lie about 30 and 65 meV per atom higher.", "Occupations of the d shells' natural orbitals, out of 1 for each spin, with U = 2.4 eV on Ni: Ni1, majority 1.00 × 3, 0.99 × 2 and minority 0.98 × 3, 0.12 × 2; Ni2, majority 1.00 × 3, 0.86 × 2 and minority 1.00 × 3, 0.20 × 2.", "The electrons with a U may settle in several states, and this is the lowest that a search found in this cell.", "The band gap is direct, at the zone-boundary point k = (0.5, 0, 0.5). Here k is in the reciprocal axes of the conventional cell."]}, "run_times": {"relaxation_and_ground_state": ["The learned potential PET-OMat, first guess at the structure, which DFT may not use (34 atoms): 11 s on 4 vCPUs (Intel Xeon).", "r²SCAN+U single point, 8 runs (34 atoms, spin-polarised): from 11 s to 52 s (both of those: 16 k-points, light settings) on 4 vCPUs, summing to 3.6 min.", "r²SCAN+U single point, 22 runs: from 7 s (34 atoms, 4×4×4 k-mesh, light settings) to 2.2 min (68 atoms, 32 k-points, spin-polarised, light settings) on 16 vCPUs, summing to 13 min.", "r²SCAN+U single point (68 atoms, 32 k-points, spin-polarised, light settings): 4 s on one H100 GPU.", "r²SCAN+U search for the lowest filling of the orbitals, 2 runs (34 atoms, spin-polarised, light settings): 41 s (2×2×2 k-mesh) and 2.8 min (9 k-points) on 4 vCPUs (Intel Xeon).", "r²SCAN+U relaxation, 3 runs (34 atoms, spin-polarised): from 29 s (4×4×4 k-mesh, 7 steps) to 41 s (98 k-points, 8 steps) on 16 vCPUs (AMD EPYC), summing to 1.8 min.", "r²SCAN+U single point with band energies, 2 runs (34 atoms, 100 k-points, spin-polarised): 43 s (bands at 35 k-points) and 46 s (bands at 69 k-points) on 16 vCPUs (AMD EPYC).", "Together these used 4.9 vCPU-hours and 4 s of an H100."]}}